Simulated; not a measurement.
{"defect": "a dangling bond on Si, backed by three N", "passivant": "P in place of the Si", "place": "5.1 Å into the amorphous Si₃N₄ from interface 2, the N face, (000-1), of GaN under Si₃N₄", "stack": "Si₃N₄ on the polar faces of GaN", "series": ["one dangling bond's passivants (at H166, a dangling bond on Si, backed by three N) in a stack of Si₃N₄ on the polar faces of GaN, by the passivant", "P in place of the Si on the dangling bonds in a stack of Si₃N₄ on the polar faces of GaN", "P in place of the X (X is the site's own atom), at the dangling bond that H166 leaves in a stack of Si₃N₄ on the polar faces of Al₀.₂₅Ga₀.₇₅N, and in stacks of the same bonding, by the channel's share of Al"], "model": "The clean cell has 292 atoms and is 11.5 × 11.5 Å in the plane. It repeats 12 Å of GaN and 11 Å of amorphous Si₃N₄, with no vacuum. In the plane the GaN has r²SCAN's lattice constant (a = 3.184 Å). The film is one small network of about 3.0 g/cm³, which stands in for the glass. 10% of its atoms are H, which its band edges and permittivity leave out. Interface 1 has 13 Ga–N bonds to the film. Interface 2 has seven N–Si bonds to the film, with three threefold N atoms left unbonded to it. Both faces' bonding was chosen by counting electrons, to fill every bond and to offset the crystal's polarisation. In r²SCAN the highest filled level, which lies mostly on N in the film, is 0.4 eV over the channel's valence edge. The cell has one twofold N atom, five fourfold N atoms and one fivefold Si atom. The cell is one of 48 networks that were annealed by switching bonds under a model of springs, with 21 H atoms on chosen sorts of site. The learned potential PET-MAD relaxed the lowest, and r²SCAN chose among eight for a low energy, a clean gap, a small field in the channel and a usual density. The cell was aged until 47 anneals and pushes with PET-MAD proposed nothing that r²SCAN put 0.01 eV lower. r²SCAN then relaxed its atoms and its period. A real interface has many local structures, and this is only one.", "method": "Plane-wave PAW DFT in our DFT code, with waves that fade out about a cutoff of 510 eV and end at 561, the one k-point (¼, ¼, ¼) and 0.01 eV of Gaussian smearing. The meta-GGA r²SCAN and the screened hybrid HSE06 each relaxed all the atoms, at a fixed lattice. The learned potential PET-MAD, which knows no charge, relaxed 12 starts of the bare defect and 14 with the passivant, and proposed their forms. Rough neutral single points, and then the relaxed states' orbitals, suggested which charges could be stable with the Fermi level between about 0.2 and 4.8 eV on HSE06's scale below. No charge past ±4 was tried, nor past ±2 in a cell that differs from the clean one only by an O atom or an added H. r²SCAN relaxed the likeliest forms, and any that were built by rule, with the charge +1, 0 or −1 when bare and +2, +1, 0, −1 or −2 with the passivant. HSE06 relaxed the lowest of them, and further starts. Each charge's lowest state was then solved again with a free spin and a search for lower electronic states. A charge counts only if it stays at the defect, and its periodic images are removed by this study's own solution of Komsa and Pasquarello's model for layered dielectrics. The single points are only of the charges that HSE06 holds. So small a cell can't show a shallow level. A layer's band edges are calculated apart, in the same functional on a k-mesh, and lined up by the potential at its inner atoms. They are the bulk material's, and lack a thin layer's confinement, though a monolayer's are those of the lone sheet. A crystal's have r²SCAN's shift from spin–orbit coupling, which nothing else has, and a glass's lie in the tails of its bands. No energy has vibrations or temperature.", "known_errors": "Against 10 measured activation energies of H₂'s reaction with dangling bonds and of the H's loss, with zero-point terms, HSE06 was 0.35 eV off on average (16% of their size). That missed our marks, but beat predicting no change between like cases. The others' mean misses were: HISS 0.36 eV (17%), r²SCAN 0.39 eV (18%). At the Si and Ge of a channel, its barriers counted from H₂ in the gas were on average 0.33 eV too low (21%), and its energies to free an H atom 0.48 eV too high (18%). Some of the measured barriers count from H₂ dissolved in the oxide, which could move that first error by 0.1 eV (6%) either way. Those are all in Si, SiGe, SiC or SiO₂, and no other material's, passivant's or step's energy was checked. r²SCAN's anharmonic X–H stretches were on average 2.6% from 12 measured ones, some of them on free surfaces. That failed our check, as it did no better between like cases than predicting no change. Against 10 measured levels of dangling bonds at Si and SiC under SiO₂, HSE06 was 0.58 eV off on average (28% of the gap). That failed our check, as it did no better between like cases than predicting no change. On Si its +1/0 levels were on average 0.31 eV too low (28%), and its 0/−1 levels 0.13 eV too high (12%). On SiC those of a C adatom over a second-layer C, which may not be the measured centre, were 2.01 eV too high (62%). On the hollow site, which was tried afterwards, its +1/0 level was 0.43 eV too low (13%), and its 0/−1 level 0.92 eV too high (28%). Against 46 measured levels of main-group defects in bulk crystals, placed in the middle of such stacks' channels, HSE06 gave a value for 43, and was 0.13 eV off on average (7% of the gap). That missed our marks, but beat predicting no change between like cases. Against 24 measured levels of transition metals placed likewise, HSE06 was 0.18 eV off on average (13% of the gap). That passed our check. Against 9 measured levels in insulators, which are less surely assigned, HSE06 gave a value for 7, and was 0.54 eV off on average (8% of the insulator's calculated gap), mostly too low. That missed our marks, but beat predicting no change between like cases. Against 36 measured valence offsets at insulators, HSE06 was 0.73 eV off on average (36% of their size), mostly too low. That missed our marks, but beat predicting no change between like cases. HSE06's isotropic hyperfine couplings were a median of 22% from 9 measured ones. That missed our marks, but beat predicting no change between like cases. This stack's HSE06 barrier for holes from amorphous Si₃N₄ into GaN, at its (0001) face, is 0.10 eV (23%) over the median of 4 laboratories' measurements, which span 1.6 eV. This stack's HSE06 barrier for holes from GaN into amorphous Si₃N₄, at its (000-1) face, is 0.51 eV (11% of the latter layer's calculated gap) under the median of 2 laboratories' measurements. At the nitride's K centre (a dangling bond on Si with three N behind it), HSE06 had the neutral's spin on that Si, as measured, at 6 of 6 sites, and the measured negative U at 2 of 6 sites (with no value at 1). The mean of its two levels was 1.22 eV too low (27% of the gap). This is no independent check. A 4×4 k-mesh moved r²SCAN's formation energies of seven defects by up to 0.03 eV (about 1%) in a stack on Si that is 12 Å wide, and a Si vacancy's by 0.18 eV (about 5%) in one of 11 Å. The search for forms had one round unless the method says two, and it can miss a lower one, above all in a glass. After one round, a harder search put some charge over 0.1 eV lower in r²SCAN in 18 of 70 random defects, by 0.55 eV on average (19% of those formation energies) and up to 1.3. After two, a third round did so in 8 of 50 others, by 0.47 eV on average (23% of those formation energies) and up to 1.0. A state with fewer than two unpaired electrons had our DFT code's light search for lower electronic states, and its standard one lowered none of 180 such states. In 139 defects, VASP's r²SCAN levels on the same structures differed by 0.02 eV on average (0.8% of the first layer's HSE06 gap). In 73 cases drawn at random, a wider search from another seed found a passivated form over 0.1 eV lower in r²SCAN for 21, by up to 3.44 eV (74% of its binding energy). In 69 cases, VASP's r²SCAN binding energy on the same structures differed by 0.03 eV on average (0.5%).", "notes": ["In HSE06 the valence band of amorphous Si₃N₄ reaches into the gap of GaN, to 0.43 eV, so a level or a Fermi level under that lies in that band.", "Bare: The defect may have further levels in its own layer's wider gap, since a charge whose orbital lies in the bands of GaN can't be kept on it here.", "Bare: A level within about 1 eV of an edge of amorphous Si₃N₄ may be that of a carrier which the glass traps by itself, beside the defect.", "With the passivant: The defect may have further levels in its own layer's wider gap, since a charge whose orbital lies in the bands of GaN can't be kept on it here.", "With the passivant: A level within about 1 eV of an edge of amorphous Si₃N₄ may be that of a carrier which the glass traps by itself, beside the defect.", "With the passivant: At a level outside the gap of GaN, one of the two charges would in time give its carrier to those bands. It stays at the defect here, since this thin cell's gap is wider or its own atoms hold it."], "conventions": "Edges, levels and orbitals count from each functional's own valence edge of GaN, where that layer comes nearest to the bare defect. A built-in field makes that edge vary with depth, which moves any energy that changes the charge. A binding energy is what it takes to remove the passivant, and a reaction energy is negative where passivation gives energy off. A solid element has its r²SCAN structure, a dense k-mesh, and no spin unless it's Cr, Mn, Fe, Co or Ni. An energy at an edge or at mid-gap has the Fermi level there in GaN, and each defect in its lowest held charge. Atoms keep their numbers in the clean stack, added ones follow those, and z runs across the layers. Each near atom is at its periodic image nearest the defect, so a bond may cross the cell's edge. An IAO charge is an atom's charge in our DFT code's intrinsic atomic orbitals.", "band_edges_eV": {"HSE06": {"GaN": {"valence": 0.0, "conduction": 3.21}, "amorphous Si₃N₄": {"valence": 0.43, "conduction": 4.87}}, "HISS": {"GaN": {"valence": 0.0, "conduction": 4.06}, "amorphous Si₃N₄": {"valence": 0.35, "conduction": 5.62}}, "TASK": {"GaN": {"valence": 0.0, "conduction": 3.11}, "amorphous Si₃N₄": {"valence": 0.52, "conduction": 5.03}}, "r²SCAN": {"GaN": {"valence": 0.0, "conduction": 2.36}, "amorphous Si₃N₄": {"valence": 0.5, "conduction": 4.05}}, "G₀W₀ from HSE06, in the bulk crystal, on HSE06's scale, with no like correction to the defect's levels": {"known_error": "G₀W₀'s edges aren't shown to be better than the hybrids'. It has no vertex terms or vibrations, its gap of Si is 1.41 eV, or 26% over the 1.12 measured at room temperature, and a start from r²SCAN made seven crystals' gaps 6 to 15% narrower.", "GaN": {"valence": -0.8, "conduction": 3.11}}}, "reaction_energy_at_mid-gap_eV": {"exchanging atoms with black P and Si": {"HSE06": -0.22, "HISS": -0.16, "r²SCAN": -0.05}}, "effect on the gap of GaN": {"bare, it has a deep level in the gap; with the passivant, it has a deep level in the gap": ["HSE06", "HISS", "TASK", "r²SCAN"]}, "lowest_held_charges_as_the_Fermi_level_rises_through_that_gap": {"bare": {"HSE06": ["+1", "0", "−1"], "HISS": ["+1", "0", "−1"], "TASK": ["+1", "0", "−1"], "r²SCAN": ["+1", "0"]}, "passivated": {"HSE06": ["+2", "0"], "HISS": ["+2", "0", "−1"], "TASK": ["+2", "0", "−1"]}}, "charge_transition_levels_eV": {"bare": {"+1/0": {"HSE06": 1.59, "HISS": 1.92, "TASK": 1.19, "r²SCAN": 0.97}, "0/−1": {"HSE06": 2.92, "HISS": 3.48, "TASK": 2.77, "r²SCAN": 2.4}}, "passivated": {"+2/+1, which are never the lowest together in HSE06": {"HSE06": 1.18, "HISS": 1.53, "TASK": 0.84}, "+2/0": {"HSE06": 1.05, "HISS": 1.42, "TASK": 0.73}, "+1/0, which are never the lowest together in HSE06": {"HSE06": 0.92, "HISS": 1.3, "TASK": 0.61, "r²SCAN": 0.46}, "0/−1": {"HSE06": 3.23, "HISS": 3.69, "TASK": 2.78, "r²SCAN": 2.48}, "−1/−2": {"HSE06": 3.54, "HISS": 4.14, "TASK": 3.23, "r²SCAN": 2.96}}}, "agreement_of_the_functionals": {"all_give_the_reaction_with_the_elements_one_sign": true}, "bare_at_mid-gap_in_HSE06": [{"charge": "0", "net_spin_moment_mu_B": 1, "atoms": [{"atom": "Si165", "bonds_angstrom": {"N287": 1.698, "N257": 1.716, "N252": 1.752}, "bond_angles_degrees": [97.9, 104.4, 116.0], "iao_charge": 1.09, "iao_charge_in_the_clean_stack": 1.24}], "largest_move_of_a_host_atom_angstrom": {"within 5 Å": 0.03, "beyond": 0.01}, "hirshfeld_spins": {"Si165": 0.57}, "hyperfine_couplings_MHz": [{"atom": "Si165", "isotope": "Si-29", "isotropic": -834.5, "principal_values": [-959.6, -772.5, -771.2]}, {"atom": "N252", "isotope": "N-14", "isotropic": 27.3, "principal_values": [23.8, 24.0, 34.3]}, {"atom": "N287", "isotope": "N-14", "isotropic": 18.1, "principal_values": [15.4, 15.7, 23.3]}, {"atom": "N257", "isotope": "N-14", "isotropic": 12.2, "principal_values": [8.7, 9.0, 18.8]}], "localised_orbitals": [{"eV": 0.97, "spin": "up", "filling": 1.0, "share_on_the_near_atoms": 0.83, "largest_shares": {"Si165": 0.46, "N257": 0.09, "N252": 0.08}}, {"eV": 3.73, "spin": "down", "filling": 0.0, "share_on_the_near_atoms": 0.83, "largest_shares": {"Si165": 0.48}}], "included_correction_for_periodic_images_eV": 0.0}], "passivated_in_HSE06": [{"charge": "+2", "net_spin_moment_mu_B": 0, "atoms": [{"atom": "P293", "bonds_angstrom": {"N257": 1.518, "N287": 1.581, "N252": 1.603}, "bond_angles_degrees": [114.3, 117.0, 125.1], "iao_charge": 1.68}, {"atom": "Si210", "bonds_angstrom": {"N264": 1.696, "N279": 1.71, "N179": 1.719, "N258": 1.826}, "bond_angles_degrees": [89.3, 103.2, 109.9, 111.1, 113.7, 126.9], "iao_charge": 1.49, "iao_charge_in_the_clean_stack": 1.49}, {"atom": "N257", "bonds_angstrom": {"P293": 1.518, "Si189": 1.702}, "bond_angles_degrees": [109.9], "iao_charge": -0.94, "iao_charge_in_the_clean_stack": -1.1}], "new_bonds_angstrom": {"Si210–N258": 1.83, "N252–P293": 1.6, "N257–P293": 1.52, "N287–P293": 1.58}, "broken_bonds_angstrom": {"Si210–N257": 3.16}, "largest_move_of_a_host_atom_angstrom": {"within 5 Å": 1.03, "beyond": 0.31}, "localised_orbitals": [{"eV": 1.96, "spin": "both", "filling": 0.0, "share_on_the_near_atoms": 0.89, "largest_shares": {"P293": 0.42, "N257": 0.17, "N252": 0.08, "N287": 0.08}}, {"eV": 3.93, "spin": "both", "filling": 0.0, "share_on_the_near_atoms": 0.67, "largest_shares": {"P293": 0.21, "Si233": 0.07, "N287": 0.07, "N257": 0.07}}], "included_correction_for_periodic_images_eV": 0.49}, {"charge": "+1", "net_spin_moment_mu_B": 1, "atoms": [{"atom": "P293", "bonds_angstrom": {"N287": 1.613, "N257": 1.626, "N252": 1.652}, "bond_angles_degrees": [101.4, 106.4, 118.1], "iao_charge": 1.39}], "new_bonds_angstrom": {"N252–P293": 1.65, "N257–P293": 1.63, "N287–P293": 1.61}, "largest_move_of_a_host_atom_angstrom": {"within 5 Å": 0.12, "beyond": 0.07}, "hirshfeld_spins": {"P293": 0.5, "N257": 0.13, "N252": 0.09}, "hyperfine_couplings_MHz": [{"atom": "P293", "isotope": "P-31", "isotropic": 1639.3, "principal_values": [1461.9, 1468.2, 1987.8]}, {"atom": "N252", "isotope": "N-14", "isotropic": 19.5, "principal_values": [13.6, 14.0, 30.9]}, {"atom": "N257", "isotope": "N-14", "isotropic": 13.2, "principal_values": [5.4, 5.7, 28.6]}, {"atom": "N287", "isotope": "N-14", "isotropic": 18.0, "principal_values": [13.5, 14.0, 26.6]}], "localised_orbitals": [{"eV": 1.69, "spin": "down", "filling": 0.0, "share_on_the_near_atoms": 0.88, "largest_shares": {"P293": 0.47, "N257": 0.12, "N252": 0.09}}], "included_correction_for_periodic_images_eV": 0.12}, {"charge": "0", "net_spin_moment_mu_B": 0, "atoms": [{"atom": "P293", "bonds_angstrom": {"N287": 1.676, "N257": 1.71, "N252": 1.754}, "bond_angles_degrees": [94.5, 98.4, 109.3], "iao_charge": 0.98}], "new_bonds_angstrom": {"N252–P293": 1.75, "N257–P293": 1.71, "N287–P293": 1.68}, "largest_move_of_a_host_atom_angstrom": {"within 5 Å": 0.08, "beyond": 0.03}, "localised_orbitals": [{"eV": 0.5, "spin": "both", "filling": 1.0, "share_on_the_near_atoms": 0.7, "largest_shares": {"P293": 0.28, "N257": 0.11, "N252": 0.1, "N173": 0.06}}], "included_correction_for_periodic_images_eV": 0.0, "near_atoms_angstrom": {"P293": [0.0, 0.0, 0.0], "N287": [1.52, 0.42, -0.56], "N257": [0.5, -1.51, 0.62], "N252": [-0.31, 0.82, 1.52], "Si212": [-1.33, 2.09, 1.0], "Si189": [-0.75, -1.92, 1.73], "H170": [1.15, -0.92, -2.34], "Si233": [2.71, 0.5, 0.71], "N247": [-0.76, 2.77, -0.55], "Si225": [1.93, 1.56, -1.78], "N273": [-2.43, -1.11, 1.49], "Si210": [2.2, -2.1, 0.36], "N260": [2.05, 1.77, 1.64], "Si230": [0.86, 1.34, 2.78], "N262": [0.61, 1.83, -2.83], "Si202": [-0.82, 2.56, -2.25], "N279": [3.08, -1.04, 1.39]}}, {"charge": "−1", "net_spin_moment_mu_B": 1, "atoms": [{"atom": "P293", "bonds_angstrom": {"N287": 1.672, "N257": 1.699}, "bond_angles_degrees": [94.5], "iao_charge": 0.65}, {"atom": "Si189", "bonds_angstrom": {"N252": 1.719, "N273": 1.758, "N257": 1.773, "N248": 1.779}, "bond_angles_degrees": [104.8, 105.4, 105.7, 107.4, 115.4, 117.3], "iao_charge": 1.43, "iao_charge_in_the_clean_stack": 1.46}, {"atom": "N235", "bonds_angstrom": {"Si223": 1.691, "Si195": 1.695}, "bond_angles_degrees": [104.8], "iao_charge": -1.19, "iao_charge_in_the_clean_stack": -1.12}], "new_bonds_angstrom": {"Si189–N252": 1.72, "N257–P293": 1.7, "N287–P293": 1.67}, "broken_bonds_angstrom": {"Si189–N235": 3.06}, "largest_move_of_a_host_atom_angstrom": {"within 5 Å": 1.16, "beyond": 0.81}, "hirshfeld_spins": {"P293": 0.49, "N287": 0.1}, "hyperfine_couplings_MHz": [{"atom": "P293", "isotope": "P-31", "isotropic": 70.6, "principal_values": [-185.6, -155.2, 552.7]}, {"atom": "Si189", "isotope": "Si-29", "isotropic": -33.1, "principal_values": [-36.7, -31.8, -30.8]}, {"atom": "H170", "isotope": "H-1", "isotropic": -14.7, "principal_values": [-31.4, -30.2, 17.4]}, {"atom": "N169", "isotope": "N-14", "isotropic": 20.9, "principal_values": [19.1, 19.2, 24.5]}], "localised_orbitals": [{"eV": 2.07, "spin": "up", "filling": 1.0, "share_on_the_near_atoms": 0.89, "largest_shares": {"P293": 0.4, "N287": 0.13, "H170": 0.09, "N257": 0.07}}, {"eV": 4.05, "spin": "down", "filling": 0.0, "share_on_the_near_atoms": 0.87, "largest_shares": {"P293": 0.4, "H170": 0.1, "N287": 0.09}}], "included_correction_for_periodic_images_eV": 0.11}, {"charge": "−2", "net_spin_moment_mu_B": 0, "atoms": [{"atom": "P293", "bonds_angstrom": {"N287": 1.736, "N257": 1.757}, "bond_angles_degrees": [90.0], "iao_charge": 0.36}, {"atom": "Si189", "bonds_angstrom": {"N252": 1.714, "N257": 1.74, "N273": 1.776, "N248": 1.806}, "bond_angles_degrees": [102.3, 102.7, 107.2, 112.0, 114.8, 116.6], "iao_charge": 1.41, "iao_charge_in_the_clean_stack": 1.46}, {"atom": "N235", "bonds_angstrom": {"Si223": 1.688, "Si195": 1.695}, "bond_angles_degrees": [105.1], "iao_charge": -1.19, "iao_charge_in_the_clean_stack": -1.12}], "new_bonds_angstrom": {"Si189–N252": 1.71, "N257–P293": 1.76, "N287–P293": 1.74}, "broken_bonds_angstrom": {"Si189–N235": 3.12}, "largest_move_of_a_host_atom_angstrom": {"within 5 Å": 1.22, "beyond": 0.83}, "localised_orbitals": [{"eV": 3.01, "spin": "both", "filling": 1.0, "share_on_the_near_atoms": 0.86, "largest_shares": {"P293": 0.36, "N287": 0.1, "H170": 0.09, "Si212": 0.08}}], "included_correction_for_periodic_images_eV": 0.46}], "higher_forms_with_the_passivant": {"charge 0": {"r²SCAN": [{"eV_higher": 0.52, "net_spin_moment_mu_B": 0, "new_bonds_angstrom": {"Si189–N252": 1.73, "N257–P293": 1.64, "N287–P293": 1.61}, "broken_bonds_angstrom": {"Si189–N235": 2.99}}]}}, "run_times": ["r²SCAN relaxation in our DFT code, 5 runs (291 to 292 atoms): 60 to 187 s each on 16 vCPUs (AMD EPYC).", "search of the defect's forms with the learned potential PET-MAD, 2 runs (291 atoms): 323 to 409 s each on 16 vCPUs (AMD EPYC).", "r²SCAN single point with a search for lower states in our DFT code, 4 runs (291 to 292 atoms): 124 to 219 s each on 16 vCPUs (AMD EPYC).", "r²SCAN rough single points on the proposed forms in our DFT code, 3 runs (291 atoms): 51 to 355 s each on 16 vCPUs (AMD EPYC, Intel Xeon).", "HSE06 relaxation in our DFT code (292 atoms): 520 s on 16 vCPUs (AMD EPYC).", "HSE06 single point with a search for lower states in our DFT code (292 atoms): 599 s on 32 vCPUs (AMD EPYC).", "HSE06 relaxation in our DFT code, 3 runs (291 atoms): 19 to 28 s each on one H200.", "HSE06 single point with a search for lower states in our DFT code, 3 runs (291 atoms): 36 to 45 s each on one H200.", "HISS single point with a search for lower states in our DFT code, 3 runs (291 atoms): 51 to 82 s each on one H200.", "HISS single point with a search for lower states in our DFT code (292 atoms): 620 s on 32 vCPUs (AMD EPYC).", "TASK single point with a search for lower states in our DFT code, 4 runs (291 to 292 atoms): 132 to 305 s each on 16 vCPUs (AMD EPYC).", "r²SCAN relaxation in our DFT code, 9 runs (291 to 292 atoms): 11 to 42 s each on one H100.", "r²SCAN single point with a search for lower states in our DFT code, 4 runs (291 atoms): 12 to 22 s each on one H100.", "HSE06 relaxation in our DFT code, 5 runs (291 atoms): 17 to 29 s each on one H100.", "HSE06 single point with a search for lower states in our DFT code, 5 runs (291 atoms): 41 to 84 s each on one H100.", "HISS single point with a search for lower states in our DFT code, 5 runs (291 atoms): 53 to 82 s each on one H100.", "TASK single point with a search for lower states in our DFT code, 5 runs (291 atoms): 13 to 20 s each on one H100."]}